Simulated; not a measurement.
{"formula": "KO2", "space_group": "P2_1/c", "property": "magnetocrystalline anisotropy and orbital moments", "method": {"name": "r²SCAN with spin–orbit coupling, by second variation with a local stand-in for r²SCAN's exchange–correlation kernel in the spins' response", "program": "dft", "known_error": "On insulators with first-row d³ or high-spin d⁵ ions in our tests, it missed the measured anisotropy by up to 0.35 meV per magnetic atom."}, "notes": ["These values belong to the calculated collinear order, which may well not be the real one, and another order would have others.", "The finest k-mesh has 1,728 points, with 117 empty bands and a smearing of 0.1 eV.", "An element's sites are numbered as they come in the structure.", "The remaining notes are on the crystal's structure and ground state.", "Where the moments lie on non-metals, the gap in r²SCAN can be far narrower than a hybrid functional's.", "r²SCAN can choose the wrong magnetic order, or give one to a crystal that really has none."], "caution": "Some of these results are doubtful; see the notes after them.", "structure": {"cell": {"a": 4.288, "b": 5.485, "c": 8.772, "beta": 101.68}, "sites": [["K", "4e", 0.2423, 0.2314, 0.1237], ["O", "4e", 0.1564, 0.7328, 0.1731], ["O", "4e", 0.3647, 0.7322, 0.0789]], "relaxed_in": "r²SCAN", "starting_structure": "a calculated one from the Materials Project"}, "values": {"anisotropy_constant_MJ_per_m3": null}, "ground_state": {"method": "r²SCAN", "program": "dft", "energy_above_hull_meV_per_atom": 0, "magnetic_order": "ferromagnetic"}, "notes_on_the_results": {"notes": ["None of the figures below is given as a value, since r²SCAN loses the gap that the crystal has in its ground state.", "Spin–orbit coupling is added to the collinear state by second variation. In r²SCAN the spin moments within atomic spheres are O1 0.33, O2 0.34 μB. The net spin moment gives μ₀M = 0.23 T.", "The easiest direction comes out as [1 0 −0.45]. Spins along [1 0 0.51] cost 0.076 meV per magnetic atom more, and along b, the hardest, 0.076. The barrier between the first two is K = 0.48 MJ/m³, to within about 0.03 from the k-points and their smearing.", "Orbital moments within atomic spheres, in second variation, with the spins along [1 0 −0.45] and then along [1 0 0.51], and positive where parallel to the atom's spin: O1 0.015 and 0.001; O2 0.015 and 0.001 μB.", "The remaining notes are on the crystal's structure and ground state.", "The crystal's relaxation moved far from the starting structure.", "The gap depends on the magnetic order: on the k-points of the final runs in r²SCAN, an order with opposed spins at +3.4 meV per O has a gap about 0.3 eV wider than the given order's."]}, "run_times": {"this_property": ["r²SCAN single point with force-theorem magnetic anisotropy, 3 runs (12 atoms, spin-polarised): from 32 s (84 k-points) to 2.5 min (216 k-points, 1,728-point k-mesh for the non-self-consistent bands) on 16 vCPUs (AMD EPYC), summing to 3.8 min.", "pymatgen, Ewald sums of magnetic dipoles: 2 s on 4 vCPUs (AMD EPYC).", "Together these used 60 vCPU-minutes."]}}